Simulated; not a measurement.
{"material": "amorphous Ta₇₁Bi₂₉ oxide", "nominal_atomic_percent": {"Bi": 9.03, "O": 68.85, "Ta": 22.12}, "how_its_cells_were_made": "The learned potential PET-MAD-S 1.6 cooled 6 melts of about 100 atoms (starting temperature 4300 to 4500 K) at 94 to 99 K/ps, with its pressure corrected to DFT's, to 45% of their starting temperature, and then to 300 K in a few ps. VASP, in r²SCAN+rVV10 without spin, then relaxed each glass's atoms and volume at 0 K. Springs kept the hot anions from pairing. So fast a quench leaves more disorder than a real glass has, and the composition may really crystallise or unmix.", "cell": "Number 5 of 6. One cell's values scatter about the glass's.", "atoms_in_the_cell": {"Bi": 9, "O": 71, "Ta": 23}, "structure": {"method": "A learned potential's quench, last relaxed in r²SCAN+rVV10 by our DFT code.", "cubic_cell_side_angstrom": 11.47, "positions_angstrom": {"Bi": [[3.51, 1.77, 8.1], [3.11, 11.07, 5.55], [1.95, 10.4, 1.86], [7.87, 3.71, 3.31], [4.28, 9.72, 9.17], [8.68, 10.42, 8.59], [3.23, 4.89, 1.43], [5.2, 4.45, 9.89], [10.07, 6.41, 6.57]], "O": [[4.29, 11.43, 7.28], [1.55, 2.05, 3.57], [3.28, 8.29, 5.96], [1.82, 7.82, 9.31], [10.47, 5.99, 4.39], [10.3, 0.35, 2.71], [6.26, 6.44, 9.92], [8.68, 5.99, 8.31], [6.28, 2.78, 2.28], [0.94, 2.12, 9.88], [2.28, 9.57, 11.41], [9.02, 10.83, 4.99], [10.18, 0.63, 7.32], [6.99, 7.18, 6.29], [0.18, 2.71, 7.63], [4.17, 1.02, 4.17], [1.01, 8.14, 1.73], [5.59, 9.29, 4.72], [0.79, 0.5, 0.58], [10.92, 7.67, 10.9], [5.67, 7.67, 2.17], [11.34, 5.48, 8.21], [9.79, 7.7, 2.11], [5.12, 5.62, 0.56], [6.28, 0.09, 2.98], [8.19, 1.22, 10.53], [3.57, 3.29, 0.04], [5.26, 8.3, 7.82], [9.53, 4.37, 6.41], [8.38, 0.18, 1.27], [6.11, 5.07, 7.75], [8.8, 10.12, 10.85], [10.25, 9.43, 7.3], [4.48, 3.05, 6.04], [6.36, 9.76, 0.81], [2.38, 4.53, 5.02], [4.05, 10.04, 2.49], [1.04, 6.81, 6.52], [6.18, 10.73, 9.65], [8.17, 1.72, 3.92], [3.92, 3.15, 2.97], [7.12, 3.79, 10.39], [1.5, 11.22, 7.84], [10.59, 4.36, 10.74], [10.67, 9.93, 1.02], [9.64, 3.0, 8.96], [3.24, 0.88, 10.16], [10.59, 3.09, 2.91], [10.99, 8.67, 4.48], [3.28, 5.92, 7.34], [7.78, 9.6, 3.06], [2.36, 1.55, 5.97], [10.74, 11.38, 9.87], [0.43, 11.35, 4.95], [1.69, 6.93, 3.86], [5.6, 0.94, 0.55], [7.92, 8.52, 8.72], [0.0, 5.61, 1.9], [1.18, 3.31, 0.84], [3.18, 0.96, 1.52], [10.25, 2.06, 0.35], [1.9, 4.65, 9.35], [4.57, 6.38, 4.95], [2.34, 6.34, 0.04], [5.43, 2.58, 8.46], [6.76, 4.08, 5.1], [4.7, 8.35, 10.81], [8.89, 4.01, 0.98], [7.86, 7.58, 0.17], [10.44, 2.17, 5.34], [7.72, 2.28, 6.97]], "Ta": [[1.39, 7.89, 11.35], [11.28, 1.53, 3.85], [9.56, 2.63, 6.95], [10.2, 0.15, 0.28], [6.87, 11.31, 11.3], [6.18, 3.49, 6.75], [5.23, 7.9, 5.9], [2.66, 6.47, 5.38], [1.74, 6.29, 8.27], [0.17, 3.86, 9.23], [0.22, 0.82, 8.47], [5.82, 9.47, 2.74], [10.6, 10.11, 5.58], [7.13, 6.91, 8.24], [5.93, 7.36, 0.24], [9.54, 8.44, 0.43], [10.91, 3.95, 1.27], [2.29, 1.76, 0.02], [3.07, 2.81, 4.67], [8.31, 11.45, 3.21], [4.96, 1.47, 2.39], [11.3, 7.1, 3.2], [8.76, 3.06, 10.74]]}}, "density": {"method": "The volume that VASP's r²SCAN+rVV10 gave after the learned potential's quench.", "known_error": "It was 4% from the measured density (root mean square) in 45 oxide glasses and dense films.", "g_per_cm3": 7.9}, "thermal_conductivity": {"method": "Calculated by the harmonic theory of Allen and Feldman, in r²SCAN+rVV10 without spin, by our plane-wave PAW DFT code. That relaxed the cell's atoms again at its volume, to 0.003 eV/Å, and found its force constants by perturbation theory, at 500 eV and Γ. They were interpolated to 4×4×4 wavevectors, with the long-ranged forces of the Born charges. A mode's diffusivity sums its couplings to the others by the heat flux, and we gave that sum's delta function a Gaussian's standard deviation of 0.98 meV, which is four spacings of the lower half of the modes. The modes have Bose–Einstein statistics, and the structure is frozen at every temperature. Anharmonicity, the long free paths of sound waves, any electrons' heat and a film's interfaces are left out.", "known_error": "It usually reads low, and it failed its check on films. For about 55 bulk oxide glasses at room temperature, it gave a median 0.8 of the measured value, and 0.65 to 1.1 for eight in ten. About a quarter of those were measured as diffusivities, which we multiplied by our own heat capacities. For 19 oxide and nitride films the median was 0.8 too, but that range was 0.5 to 1.6, and it predicted the changes between one laboratory's films no better than assuming none. In–Zn and In–Ga–Zn oxides read 0.45 to 0.75, and no oxide of Hf or Zr could be checked. Other temperatures are nearly unchecked, and the cold values can be much lower still, as Si₃N₄'s was at 100 K.", "at_300_k_w_per_m_k": 0.584, "along_x_y_and_z_at_300_k_w_per_m_k": [0.593, 0.548, 0.612], "by_temperature_w_per_m_k": {"100 K": 0.312, "150 K": 0.416, "200 K": 0.491, "250 K": 0.545, "300 K": 0.584, "400 K": 0.636, "500 K": 0.665, "600 K": 0.683}}, "dielectric_response": {"method": "Perturbation theory in r²SCAN+rVV10 by our DFT code, on a shifted 2×2×2 mesh, with the ions' part from the harmonic modes at Γ. One soft mode can dominate that part in a cell.", "known_error": "These weren't themselves checked against measurements. In 356 oxide cells both constants were a median 2% above those of a method in VASP, whose static constant erred by about 25% against measured oxides. That one was 1.6 to 1.8 times too high for five of nine films with much La or Zr, and only 0.4 to 0.6 of the four highest measured constants, those of Nb₂O₅, SrTa₂O₆, LaLuO₃ and a bismuth borate.", "electronic_dielectric_constant": 4.46, "static_dielectric_constant": 23.4, "mean_born_charges_e": {"Bi": 4.4, "O": -2.5, "Ta": 6.0}}, "run_times": ["r²SCAN+rVV10 relaxation, perturbation theory with a field and Allen–Feldman sums in our DFT code (103 atoms): 716 s on 16 vCPUs (AMD EPYC)."]}